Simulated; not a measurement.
{"kind": "the pinning of a ferroelectric domain wall by a point defect", "material": "AlN", "phase": "wurtzite (P6₃mc), whose non-polar parent has flat hexagonal layers. That phase is assumed, and needn't be the stable one, nor switch in practice", "condition": "on its own relaxed lattice", "wall": "180° wall on (10-10), the zigzag inversion boundary IDB*", "defect": "Sr in place of Al, with a charge of −1", "site": "at (0.333, 0.667, 0) of the non-polar parent's cell", "method": "Plane-wave PAW DFT at 0 K, with no applied field and no zero-point energy, in our DFT code, whose builds are named with the runs below. The main method is r²SCAN+rVV10, on whose forces the structures were relaxed. The periodic cell has 216 sites and two walls, and is 24 Å long. Its vectors are held at the clean cell's, midway through a step. The defect repeats every 9.3 Å along the wall, one to 93 Å², and every energy is for that area. A uniform background balances its charge, with no correction. Its images make a charged sheet, whose field can attract a wall that is more polarisable than a domain. One wall was put at 4 places, 2.7 Å apart. At each, the defect began on its own site, wherever the switching had carried that, and its diffusion wasn't searched. Deep in a domain the defect lies 7.2 Å or more from either wall. Each time DFT relaxed it, the learned potential PET-MAD then relaxed 11 shaken copies, and DFT tried the lowest other forms that it found, and those from the wall's other places, if any. A wall's stated distance leaves out any slide or lean of under a fifth of a step. At its lowest place, the host's moves and any empty site count from a clean cell whose wall lies only about there, which can shift them by 0.1 Å or more. A climbing elastic band joins each place to the next. It began on the clean wall's path, and on another too where PET-MAD found a lower one from other orders of the moving rows. The wall was held flat, so that all the rows of atoms in one plane reverse together, and PET-MAD proposed the band's steps. A wall that moves row by row meets lower barriers. The values in r²SCAN, PBEsol, LDA and HSE06 are single points on the main method's structures, stretched to each one's own lattice, which tend to agree better than separate relaxations would. Our DFT code's energies are on a shifted 2×2×1 k-mesh, at a cutoff of 540 eV (510 in HSE06). Its search for lower electronic states was on for each of those points, which were closed shells, without spin.", "numerical_checks": "For 55 cases in AlN, GaN and ZnO, a cell of 1.5 or 2 times the area, with longer columns, changed 54 bindings by 0.012 eV on average (7% of their mean size, and 0.15 eV at most, though some under 0.04 eV rose by half or more), and one by 0.22 eV, or 46% (GaN's N vacancy with a charge of +3, which took another form in the wider cell). But the barrier through the defect, less the clean wall's, fell in 46 of the 47 that have one, on average by about 100% of its mean size, and in nine enough to change its sign. For three defects in PbTiO₃, at 2.25 times the area, those two changes were 27% and 87%. For six at HfO₂'s Pbca wall, at twice the area, they were 7% and 104%, and for a charged vacancy the second changed sign. At another of HfO₂'s (010) walls three bindings fell by 8 to 38%, most for a charged vacancy that had held the wall partway through a step. So barriers, and such bindings, hold only for the cell that is named. Other walls of fluorites, and the niobates, hadn't been compared so. In 16 cases VASP's bindings on the same structures differed by 4% on average. Three times as many shaken copies changed none of 15 defects in AlN, HfO₂ and PbTiO₃ by over 1 meV, but shakes can miss a lower form altogether. Only fluorites can have had such starts, and the method says if they did. ", "series": ["The 180° wall on (10-10), the zigzag inversion boundary IDB*, in AlN, on its own relaxed lattice, with a defect at (0.333, 0.667, 0) of the non-polar parent's cell, in a supercell of 216 sites, changing the defect"], "lab_check": "No measured barrier or binding energy was found, nor any directly measured wall energy, so those are unchecked. The main method met five of six marks on walls' structure and gap, which were set beforehand. At GaN's (10-10) wall one domain's Ga layers lie 7.5 pm along c from the other's N layers, against a measured 8 ± 1 (7% less), and the wall expands by 4.7 pm, against 0 ± 4, which is the miss (1.7% of the planes' spacing; Labat et al., doi:10.1021/acsnano.5b03857). That plane is lower than (11-20), as is seen. The gap there is unchanged within 0.4%, where luminescence suggests a fall of 0.55% (arXiv:1607.04036). That met its mark only barely, so small changes of a gap shouldn't be trusted. In GaN with 31% Sc, the steps between facing columns are 2% larger for the metals, and 15% smaller for N, than those imaged in a film that its authors modelled at that share (arXiv:2312.08645).", "doubts": ["Some of these results are doubtful; see the notes after them."], "frame": "The wall lies in the xy plane, with the domain A above it and B below, and a step moves it upwards, so that B grows. From the non-polar parent, A's cations are shifted against its anions towards +x, and B's towards −x, and at a 90° wall both towards +z as well. A row is a line of atoms along x.", "meanings": "The binding energy is how far the lowest of the wall's places lies below the defect deep in the domain that it prefers. It's about zero or negative for a defect that repels the wall. The highest climb is the largest rise from any place to a later one as the wall passes, where steps beyond those calculated are taken to have the clean barrier.", "binding_energy_eV": {"r²SCAN+rVV10": 0.095, "r²SCAN": 0.096, "PBEsol": 0.082, "LDA": 0.082, "HSE06": 0.087}, "energy_deep_in_B_less_that_deep_in_A_eV": {"r²SCAN+rVV10": 0.0, "r²SCAN": 0.0, "PBEsol": 0.0, "LDA": 0.0, "HSE06": 0.0}, "clean_wall's_barrier_eV": {"r²SCAN+rVV10": 3.109, "r²SCAN": 3.11, "PBEsol": 2.868, "LDA": 2.976, "HSE06": 3.071}, "barrier_of_the_step_through_the_defect_upwards_and_downwards_eV": {"r²SCAN+rVV10": [3.795, 3.518], "r²SCAN": [3.81, 3.547], "PBEsol": [3.48, 3.207], "LDA": [3.583, 3.3], "HSE06": [3.766, 3.489]}, "highest_climb_to_pass_the_defect_upwards_and_downwards_eV": {"r²SCAN+rVV10": [3.838, 3.743], "r²SCAN": [3.864, 3.768], "PBEsol": [3.48, 3.399], "LDA": [3.583, 3.501], "HSE06": [3.786, 3.699]}, "agreement": "The methods agree on the sign of the defect's binding energy to the wall, and span 15% of the largest value. The methods agree on the sign of the barrier of the step through the defect, as the mean of its two directions, less the clean wall's, and span 18% of the largest value. The methods agree on the sign of the highest climb to pass the defect, in the harder direction, less the clean wall's barrier, and span 20% of the largest value.", "as_the_wall_passes": {"states": ["defect deep in A", "wall 3.6 Å below the defect", "top of band 1", "wall 0.9 Å below the defect", "top of band 2", "wall 1.8 Å above the defect", "top of band 3", "wall 4.5 Å above the defect", "defect deep in B"], "energies_eV": {"r²SCAN+rVV10": [0.0, -0.095, 3.397, -0.052, 3.743, 0.224, 3.136, 0.016, 0.0], "r²SCAN": [0.0, -0.096, 3.402, -0.043, 3.767, 0.221, 3.136, 0.017, 0.0], "PBEsol": [0.0, -0.077, 3.107, -0.082, 3.399, 0.192, 2.9, 0.013, 0.0], "LDA": [0.0, -0.08, 3.221, -0.082, 3.501, 0.2, 3.008, 0.014, 0.0], "HSE06": [0.0, -0.087, 3.347, -0.067, 3.699, 0.21, 3.101, 0.015, 0.0]}}, "in_r²SCAN+rVV10": {"clean_wall_energy_mJ_per_m2": 257, "single_domain": {"lattice_Å": {"a": 3.104, "c": 4.973}, "change_of_polarisation_as_the_wall_passes_by_Berry_phases_µC_per_cm2": 269.7}, "deep_in_A": {"Sr in place of Al": {"distances_to_the_nearest_counter_ions_Å": [2.29, 2.29, 2.3, 2.35, 3.06], "Bader_charge": 1.38}, "furthest_move_of_a_host_atom": "N, by 0.46 Å"}, "deep_in_B": {"Sr in place of Al": {"distances_to_the_nearest_counter_ions_Å": [2.29, 2.29, 2.3, 2.35, 3.06], "Bader_charge": 1.38}, "furthest_move_of_a_host_atom": "N, by 0.46 Å"}, "at_the_lowest_of_the_wall's_places": {"Sr in place of Al": {"distances_to_the_nearest_counter_ions_Å": [2.29, 2.29, 2.32, 2.35, 3.05], "Bader_charge": 1.38}, "furthest_move_of_a_host_atom": "N, by 0.51 Å"}}, "from_the_last_filled_level_to_the_first_empty_one_on_the_k-mesh_deep_in_A_deep_in_B_and_at_the_lowest_place_eV": {"about": "The charged sheet bends the bands across this cell, which can narrow these by 1 eV or more, and in a squat cell its images can widen them. So they're neither the crystal's gap nor a lone defect's level.", "r²SCAN+rVV10": [4.33, 4.34, 4.38], "HSE06": [5.14, 5.14, 5.19], "with_the_walls_and_no_defect": {"r²SCAN+rVV10": 5.5, "HSE06": 6.26}}, "structure_in_r²SCAN+rVV10": {"about": "The atoms within 3.9 Å of the defect at the lowest of the wall's places, in Å from it.", "atoms": ["Sr 0.000 0.000 0.000", "N -0.729 -1.826 1.168", "N -0.729 1.826 1.168", "N -0.772 0.000 -2.185", "N 2.347 0.000 0.073", "N -3.045 0.000 0.065", "Al -0.045 1.566 -2.696", "Al -0.045 -1.566 -2.696", "Al 2.586 0.000 -1.758", "Al -2.558 0.000 -1.808", "Al -0.016 3.130 0.121", "Al -0.016 -3.130 0.121", "Al -2.543 1.594 1.011", "Al -2.543 -1.595 1.011", "Al 2.583 1.570 0.993", "Al 2.583 -1.570 0.993", "Al -0.019 -1.602 2.821", "Al -0.019 1.602 2.821", "N 1.901 1.541 -2.603", "N 1.901 -1.541 -2.603", "N -0.590 3.087 -1.716", "N -0.590 -3.088 -1.716", "N 1.895 3.089 0.086", "N 1.895 -3.090 0.086", "N 1.899 -1.557 2.774", "N 1.899 1.557 2.774", "N -0.579 0.000 3.691"]}, "notes_on_the_results": {"doubts": ["The lowest place is at an end of the range, so a deeper one may lie beyond it."]}, "run_times": ["r²SCAN+rVV10 relaxation of the unit cell in our DFT code, with starts or steps proposed by the learned potential PET-MAD, and its Berry phases (4 atoms): 26 s on 8 vCPUs (AMD EPYC).", "r²SCAN+rVV10 relaxations and elastic bands of a clean wall in our DFT code, with starts or steps proposed by the learned potential PET-MAD (36 atoms): 259 s on 8 vCPUs (AMD EPYC).", "r²SCAN+rVV10 single points in our DFT code, with a search for lower electronic states, 2 runs (36 to 216 atoms): 39 to 346 s each on 8 vCPUs (AMD EPYC).", "r²SCAN+rVV10 relaxations and elastic bands of the clean wall in the defect's cell, in our DFT code, with starts or steps proposed by the learned potential PET-MAD (216 atoms): 1,138 s on 16 vCPUs (AMD EPYC).", "r²SCAN+rVV10 relaxations of the defect with the wall at one place, in our DFT code, with starts or steps proposed by the learned potential PET-MAD, 6 runs (216 atoms): 147 to 339 s each on 16 vCPUs (AMD EPYC, Intel Xeon, Intel Xeon 6975P-C, Intel Xeon Platinum 8259CL).", "r²SCAN+rVV10 relaxations in our DFT code, where the defect's forms at the wall's places differed, from each other's (216 atoms): 609 s on 16 vCPUs (Intel Xeon Platinum 8375C).", "r²SCAN+rVV10 elastic bands of one step of the wall, in our DFT code, with starts or steps proposed by the learned potential PET-MAD, 3 runs (216 atoms): 1,917 to 2,482 s each on 16 vCPUs (Intel Xeon).", "r²SCAN relaxation of the unit cell in our DFT code, with starts or steps proposed by the learned potential PET-MAD, and its Berry phases (4 atoms): 22 s on 8 vCPUs (AMD EPYC).", "r²SCAN single points in our DFT code, with a search for lower electronic states (216 atoms): 166 s on 8 vCPUs (AMD EPYC).", "PBEsol relaxation of the unit cell in our DFT code, with starts or steps proposed by the learned potential PET-MAD, and its Berry phases (4 atoms): 20 s on 8 vCPUs (AMD EPYC).", "PBEsol single points in our DFT code, with a search for lower electronic states (216 atoms): 149 s on 8 vCPUs (AMD EPYC).", "LDA relaxation of the unit cell in our DFT code, with starts or steps proposed by the learned potential PET-MAD, and its Berry phases (4 atoms): 17 s on 8 vCPUs (AMD EPYC).", "LDA single points in our DFT code, with a search for lower electronic states (216 atoms): 111 s on 8 vCPUs (AMD EPYC).", "HSE06 relaxation of the unit cell in our DFT code, with starts or steps proposed by the learned potential PET-MAD (4 atoms): 19 s on 8 vCPUs (AMD EPYC).", "HSE06 single points in our DFT code, with a search for lower electronic states (216 atoms): 57 s on one H200.", "r²SCAN+rVV10 single points in our DFT code, with a search for lower electronic states (216 atoms): 590 s on 16 vCPUs (Intel Xeon).", "r²SCAN single points in our DFT code, with a search for lower electronic states (216 atoms): 584 s on 16 vCPUs (Intel Xeon).", "PBEsol single points in our DFT code, with a search for lower electronic states (216 atoms): 421 s on 16 vCPUs (AMD EPYC 9755).", "LDA single points in our DFT code, with a search for lower electronic states (216 atoms): 643 s on 16 vCPUs (Intel Xeon).", "HSE06 single points in our DFT code, with a search for lower electronic states (216 atoms): 3,597 s on 16 vCPUs (AMD EPYC)."]}